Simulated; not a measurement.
{"formula": "Mg3ZnO4", "space_group": "P4/mmm", "property": "Seebeck coefficient against doping and temperature", "of": {"carriers": "electrons"}, "method": {"name": "Boltzmann equation at a constant relaxation time, on HSE06's bands with spin–orbit coupling, as our own script fitted them to its levels and r²SCAN's", "program": "The DFT code and BoltzTraP2 26.3.1", "known_error": "In our only tests with gaps over 1 eV in r²SCAN, on three oxides and TiCoSb, whose gaps reach 2.2 eV, it fell short of all 14 measured coefficients, typically by a third. Our checks add no k-points between the lines that a note describes, so a value can occasionally be off by several times what they show, above all where many bands cross near an edge, as in a supercell."}, "notes": ["Each mass is that of one parabolic band with as many electrons and the same conductivity or Seebeck coefficient.", "The values without an axis are for grains of all orientations side by side.", "While one sign of carrier conducts, the coefficient depends on how the relaxation time changes with energy, and not on its length. The second set of values has scattering in proportion to the density of states, which in doped crystals missed measurements by more, nearly always falling short, and sometimes had the wrong sign.", "The highest power factor is sought among the dopings of 10¹⁷ to 10²¹ per cm³ that give the coefficient the carriers' own sign, and leave the Fermi level within 0.5 eV of the gap.", "Doping only moves the Fermi level in the static crystal's bands, which is crude at 10²¹ per cm³. Phonon drag and polarons are left out, and whether the crystal can be so doped or so heated isn't calculated.", "The remaining notes are on the crystal's structure and ground state.", "The gap in r²SCAN is typically 20 to 30% too narrow, by our tests."], "caution": "Some of these results are doubtful; see the notes after them.", "structure": {"cell": {"a": 2.987, "c": 8.439}, "sites": [["Mg", "1a", 0, 0, 0], ["Mg", "2h", 0.5, 0.5, 0.2505], ["Zn", "1b", 0, 0, 0.5], ["O", "1c", 0.5, 0.5, 0], ["O", "1d", 0.5, 0.5, 0.5], ["O", "2g", 0, 0, 0.2476]], "relaxed_in": "r²SCAN", "starting_structure": "a calculated one from the Alexandria database"}, "values": {"net_doping_per_cm3": [1e+18, 1e+19, 1e+20, 1e+21], "seebeck_coefficient_microvolt_per_K": {"300 K": [-355, -170, -48, null], "600 K": [-445, -252, -92, null], "900 K": [-499, -303, -129, null]}, "seebeck_coefficient_with_scattering_by_density_of_states_microvolt_per_K": {"300 K": [-311, -131, -29, null], "600 K": [-397, -206, -59, null], "900 K": [-448, -254, -87, null]}, "seebeck_coefficient_by_axis_microvolt_per_K": {"a": {"300 K": [-356, -170, -49, null], "600 K": [-446, -253, -94, null], "900 K": [-500, -305, -131, null]}, "c": {"300 K": [-354, -169, -47, null], "600 K": [-443, -249, -89, null], "900 K": [-495, -299, -123, null]}}, "conductivity_over_relaxation_time_1e18_per_ohm_m_s": {"300 K": [0.081, 0.81, 7.5, null], "600 K": [0.079, 0.78, 7.4, null], "900 K": [0.076, 0.76, 7.2, null]}, "conductivity_over_relaxation_time_by_axis_1e18_per_ohm_m_s": {"a": {"300 K": [0.084, 0.83, 7.9, null], "600 K": [0.082, 0.81, 7.8, null], "900 K": [0.08, 0.79, 7.6, null]}, "c": {"300 K": [0.076, 0.75, 6.8, null], "600 K": [0.073, 0.72, 6.6, null], "900 K": [0.07, 0.69, 6.4, null]}}, "fermi_level_above_the_conduction_band_bottom_eV": {"300 K": [-0.04, 0.04, 0.22, null], "600 K": [-0.14, -0.01, 0.21, null], "900 K": [-0.25, -0.07, 0.19, null]}, "conductivity_mass_in_electron_masses": {"300 K": [0.35, 0.35, 0.38, null], "600 K": [0.36, 0.36, 0.38, null], "900 K": [0.37, 0.37, 0.39, null]}, "seebeck_mass_in_electron_masses": {"300 K": [0.34, 0.34, 0.35, null], "600 K": [0.34, 0.34, 0.35, null], "900 K": [0.35, 0.35, 0.35, null]}, "highest_power_factor_over_relaxation_time_1e10_W_per_m_K2_s": {"300 K": 2.4, "600 K": 6.7, "900 K": 12}, "doping_at_that_power_factor_per_cm3": {"300 K": 2e+19, "600 K": 5e+19, "900 K": 9e+19}, "seebeck_coefficient_at_that_power_factor_microvolt_per_K": {"300 K": -133, "600 K": -132, "900 K": -136}, "gap_of_these_bands_eV": 4.52}, "ground_state": {"method": "r²SCAN", "program": "dft", "energy_above_hull_meV_per_atom": 24, "magnetic_order": "none"}, "notes_on_the_results": {"notes": ["The bands are r²SCAN's, corrected by a fit to HSE06's own levels at 50 k-points. Near the edges the fit misses a point that is left out of it by about 1 meV, on average.", "The bands have a gap of 4.52 eV, against a gap of 3.37 eV in r²SCAN with spin–orbit coupling.", "Within 0.3 eV of their bottom, the conduction bands have minima at Γ (one valley).", "The sums count the calculated bands' states within 1.2 eV of the band edges, with BoltzTraP2's limit on the Fermi function's argument (fd._FD_XMAX) set to 60. For the second set, our script finds the mean squared velocity at each energy in bins of 0.005 meV, on up to eight randomly shifted k-meshes.", "BoltzTraP2 interpolated the bands from 436 k-points that symmetry leaves distinct, and misses further points near the edges by about 1 meV. The crystal's lattice planes lie up to 8.4 Å apart, so each k-point near a band edge was put on a line of 12 across the zone, at right angles to those planes. As a check, the sums were repeated with lines of half as many, and with a Fourier series that is smoother from one line to the next, each time with other random shifts. That changes the given tables of Seebeck coefficients and conductivities by 1% or less, with a coefficient's size taken as at least 86 μV/K and at most 500.", "A null Seebeck coefficient at one doping is where the Fermi level would lie over 0.5 eV beyond the gap, which wasn't calculated."]}, "run_times": {"this_property": ["r²SCAN+SOC single point with band energies, 4 runs (8 atoms, 128 k-points): from 8 s (bands at 60 k-points) to 13 s (bands at 213 k-points) on 16 vCPUs, summing to 38 s.", "r²SCAN+SOC single point with band energies, 3 runs (8 atoms, 128 k-points): from 7 s (bands at 4 k-points) to 8 s (bands at 11 k-points) on 4 vCPUs (AMD EPYC), summing to 23 s.", "Gaussian-process model of a hybrid's correction to the bands, 3 runs: 1 s each on 4 vCPUs, summing to 3 s.", "HSE06+SOC single point with band energies, 2 runs (8 atoms, 147 k-points, light settings): 47 s (bands at 12 k-points) and 54 s (bands at 18 k-points) on 16 vCPUs (AMD EPYC).", "BoltzTraP2, band interpolation and Boltzmann transport, 3 runs (8 atoms, 5 bands): from 12 s (436 irreducible k-points) to 19 s (329 irreducible k-points) on 4 vCPUs (AMD EPYC), summing to 47 s.", "BoltzTraP2, band interpolation and search for valleys (8 atoms, 5 bands, 229 irreducible k-points): 4 s on 4 vCPUs (AMD EPYC).", "Together these used 42 vCPU-minutes."]}}